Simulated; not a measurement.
{"formula": "Eu(HCO2)(SO4)·H2O", "space_group": "P4_1", "property": "a calculation that gave no result", "of": {"calculation": "magnetocrystalline anisotropy", "settings": {"functional": "r2SCAN", "self-consistent": true}}, "method": {"name": "magnetocrystalline anisotropy, for the crystal as relaxed in r²SCAN+rVV10", "program": "dft"}, "notes": ["The remaining notes are on the crystal's structure and ground state.", "r²SCAN puts Eu's filled 4f levels too high, which narrows the gap of a compound of divalent Eu or closes it, and its volume can be 5% too small. It also binds trivalent Eu too weakly, by about 0.6 eV for each Eu atom beyond its usual error, in our test against measurement.", "Beside the open 4f shell of trivalent Ce, Eu or Yb, the gap in r²SCAN+rVV10 usually opens at the 4f levels, and was 4 to 8 times too narrow in our tests on five oxides.", "r²SCAN+rVV10 can choose the wrong magnetic order, or give one to a crystal that really has none."], "caution": "The crystal's structure or ground state is in some doubt; see the notes after the results.", "structure": {"cell": {"a": 6.905, "c": 11.47}, "sites": [["Eu", "4a", 0.1213, 0.3785, 0], ["H", "4a", 0.0458, 0.8724, 0.043], ["H", "4a", 0.1789, 0.6074, 0.2224], ["H", "4a", 0.3879, 0.5524, 0.1798], ["C", "4a", 0.1301, 0.8757, 0.9621], ["S", "4a", 0.2251, 0.386, 0.6885], ["O", "4a", 0.037, 0.8223, 0.668], ["O", "4a", 0.0962, 0.385, 0.7905], ["O", "4a", 0.1102, 0.4225, 0.5829], ["O", "4a", 0.1741, 0.7182, 0.9135], ["O", "4a", 0.1986, 0.6798, 0.4229], ["O", "4a", 0.257, 0.5833, 0.1533], ["O", "4a", 0.3748, 0.5403, 0.7019]], "relaxed_in": "r²SCAN+rVV10", "starting_structure": "a measured one from the Crystallography Open Database"}, "ground_state": {"method": "r²SCAN+rVV10", "program": "dft", "energy_above_hull_meV_per_atom": 43, "magnetic_order": "ferromagnetic"}, "notes_on_the_results": {"notes": ["The anisotropy is not settled, since the spins' response to spin–orbit coupling comes out unstable. An unstable response may be the method's fault, or the calculated collinear order may be no minimum.", "The remaining notes are on the crystal's structure and ground state.", "Its Eu has a moment of about 6 μB, which marks it as trivalent, or nearly so. The real trivalent ion has no moment in its ground state, since its orbital moment, which is left out here, cancels its spin. r²SCAN+rVV10 also puts its one empty majority-spin 4f level at or just above the Fermi level, which closes any real gap or makes it far too narrow."]}, "run_times": {"this_calculation": ["r²SCAN single point with force-theorem magnetic anisotropy, stopped by an error, 3 runs (52 atoms, 32 k-points, spin-polarised): 3.5 to 8.8 min each on 16 vCPUs, summing to 20 min."]}}